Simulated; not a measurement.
{"material": "amorphous Si₈₆B₁₄ at 2.199 g/cm³", "family": "covalent amorphous films", "design": {"base": "Si", "second": "B", "second_percent": 14, "third": null, "third_percent": 0, "fourth": null, "fourth_percent": 0, "packing": 94}, "nominal_atomic_percent": {"B": 14.0, "Si": 86.0}, "method": "One cell of this glass, which learned potentials quenched from the melt and DFT then relaxed. One cell's values scatter about the glass's. Springs hindered gas molecules from forming while it was hot, and where there is Si they also hinder any O from bonding to C or H. The density is an input. So fast a quench leaves far more dangling bonds than a real film has, and the composition may really crystallise or unmix. VASP then calculated the cells in r²SCAN+rVV10 at one k-point, without spin. A cell counts as relaxed if no force is over 0.15 eV/Å. A learned potential proposes how the ions follow a strain or a field, and directions in which it slides are pinned. That can leave one cell's modulus a fifth too high. The moduli are Voigt's averages, an upper bound. Neighbours are counted within 0.4 Å of the sum of their covalent radii but not across four-membered rings, and their means are over the atoms other than hydrogen. The mean bond length averages each kind of bond's median, and leaves out bonds to hydrogen. The formation energy is from the elements' crystals and molecules, whose runs had their own cutoff and k-meshes, with no correction. The electrons' responses are plain r²SCAN's. The spectrum is of independent electrons on a finer mesh, with the empty bands raised by HSE06's shift. The index is at 633 nm, from ε∞ in a finite field, with that spectrum's dispersion. A defect's absorption can pull a cell's index below √ε∞.", "check_against_measurements": {"summary": "Against measurements on deposited films, at their measured densities, this method's mean error, and its root-mean-square error in a change, were: Young's modulus 15% high and 31% (9 cases, and 4 with no value); index 31% high and 76% (10 cases, and 7 with no value); dielectric constant κ 4% low and 23% (13 cases, and 1 with no value). Over amorphous materials of all sorts, they were 1% high and 2% for 50 bond lengths, and 1% high and 13% for 53 coordination numbers. The index did no better than predicting no change. No formation energy or thermal conductivity was compared.", "properties": {"Young's modulus": {"bar": "missed, with an error in a change of 31%, against a bar of 22% and 143% for predicting no change", "least_change_taken_as_resolved": "37%"}, "dielectric constant κ": {"bar": "missed, with an error in a change of 23%, against a bar of 15% and 40% for predicting no change", "least_change_taken_as_resolved": "27%"}, "mean bond length": {"bar": "missed, with an error in a change of 2.7% among films, against a bar of 2% and 22% for predicting no change", "least_change_taken_as_resolved": "4%"}, "mean coordination number": {"bar": "missed, with an error in a change of 13% (15% among films), against a bar of 10% and 69% for predicting no change", "least_change_taken_as_resolved": "17%"}}, "failed": {"refractive index": "an error in a change of 76%, against a bar of 3.5% and 18% for predicting no change"}}, "doubts": ["Its gap in r²SCAN is under 0.25 eV on the spectrum's finer mesh, and defect levels often inflate such a cell's ε∞, which here is 18.0."], "atoms_in_the_cell": {"B": 14, "Si": 86}, "density_g_per_cm3": 2.199, "youngs_modulus_gpa": 112.341, "mean_coordination": 4.0, "mean_bond_length_angstrom": 2.279, "formation_energy_ev_per_atom": 0.329, "pressure_gpa": -2.787, "bulk_modulus_gpa": 67.784, "shear_modulus_gpa": 45.899, "electronic_dielectric_constant": 18.006, "hse06_gap_between_levels_at_gamma_ev": 0.615, "failures": [], "structure_from_the_learned_potential": {"cubic_cell_side_angstrom": 12.468, "positions_angstrom": {"B": [[11.469, 5.703, 7.867], [4.581, 11.721, 9.307], [10.615, 9.599, 8.883], [1.186, 11.437, 5.439], [0.966, 11.917, 7.1], [12.228, 7.254, 7.418], [0.146, 9.268, 2.79], [11.965, 8.466, 8.65], [12.343, 9.774, 9.585], [4.109, 0.469, 8.222], [12.13, 6.797, 9.08], [11.307, 9.937, 3.344], [10.761, 11.453, 3.883], [11.998, 4.097, 7.54]], "Si": [[5.418, 0.217, 10.893], [10.423, 11.963, 11.843], [7.333, 0.803, 6.464], [10.766, 2.875, 10.461], [2.619, 1.833, 5.229], [10.153, 6.578, 6.528], [1.899, 5.709, 5.079], [9.012, 8.909, 1.077], [7.53, 1.015, 10.234], [1.926, 8.549, 2.747], [9.827, 8.499, 3.23], [1.294, 2.304, 0.934], [6.505, 10.744, 3.684], [2.023, 6.164, 2.606], [10.513, 6.371, 3.948], [11.712, 0.303, 7.856], [1.795, 0.423, 11.202], [2.233, 1.073, 7.491], [0.421, 2.297, 4.317], [1.808, 4.076, 10.283], [3.827, 6.719, 8.774], [6.989, 8.536, 10.273], [9.416, 8.432, 10.018], [6.341, 2.273, 2.978], [9.943, 2.09, 1.614], [3.066, 4.964, 7.097], [8.111, 3.485, 1.929], [6.411, 6.17, 3.568], [6.855, 8.308, 0.291], [1.244, 7.69, 6.121], [10.128, 6.295, 9.391], [9.444, 0.054, 2.804], [0.997, 0.217, 2.01], [7.667, 6.279, 7.064], [7.728, 11.889, 8.373], [5.996, 10.306, 8.809], [6.89, 2.828, 8.933], [10.793, 8.806, 6.938], [9.865, 4.937, 11.306], [3.717, 5.766, 0.54], [0.21, 9.561, 11.596], [8.111, 9.31, 4.649], [6.135, 4.475, 10.48], [3.207, 12.013, 2.36], [6.37, 11.809, 0.422], [1.452, 10.385, 8.398], [8.718, 11.263, 0.887], [9.986, 10.509, 5.481], [0.177, 11.707, 0.079], [6.066, 6.266, 1.124], [2.915, 7.062, 11.088], [4.275, 3.308, 5.989], [10.833, 2.555, 8.085], [0.278, 4.104, 5.738], [6.615, 7.734, 5.544], [8.55, 5.113, 3.65], [12.443, 12.458, 4.194], [1.493, 3.427, 8.044], [12.152, 5.578, 2.251], [8.571, 2.677, 7.262], [7.828, 4.306, 5.755], [0.517, 2.4, 11.193], [0.772, 6.151, 10.659], [2.979, 12.002, 4.692], [4.926, 11.005, 5.366], [6.231, 6.516, 9.143], [5.678, 9.903, 1.54], [7.593, 4.715, 12.401], [3.912, 3.93, 11.436], [9.845, 11.228, 7.728], [5.839, 4.033, 4.488], [11.256, 11.425, 9.735], [5.382, 1.798, 7.402], [10.709, 8.293, 12.068], [3.799, 1.645, 12.076], [2.924, 8.58, 7.538], [11.581, 6.141, 12.427], [0.835, 9.562, 4.744], [2.872, 11.073, 10.104], [3.356, 9.854, 1.43], [12.078, 3.215, 2.253], [5.098, 9.224, 6.794], [9.422, 1.526, 11.722], [4.97, 0.949, 1.544], [7.442, 0.44, 4.045], [2.571, 9.332, 11.706]]}}, "structure_relaxed_by_dft": {"cubic_cell_side_angstrom": 12.468, "positions_angstrom": {"B": [[11.492, 5.776, 7.925], [4.54, 11.649, 9.257], [10.645, 9.619, 8.913], [1.199, 11.413, 5.416], [0.949, 11.821, 7.085], [12.359, 7.256, 7.482], [0.165, 9.244, 2.769], [12.097, 8.572, 8.601], [12.348, 9.792, 9.686], [4.081, 0.449, 8.217], [12.231, 6.883, 9.139], [11.333, 9.934, 3.296], [10.758, 11.437, 3.883], [11.945, 4.151, 7.585]], "Si": [[5.43, 0.142, 10.831], [10.411, 11.935, 11.877], [7.371, 0.788, 6.433], [10.737, 2.881, 10.411], [2.628, 1.813, 5.269], [10.071, 6.689, 6.652], [1.939, 5.665, 5.083], [8.986, 8.886, 1.105], [7.518, 1.004, 10.205], [2.014, 8.565, 2.817], [9.796, 8.549, 3.267], [0.498, 2.192, 0.961], [6.527, 10.749, 3.64], [2.061, 6.172, 2.649], [10.467, 6.442, 4.03], [11.763, 0.302, 7.87], [1.804, 0.405, 11.229], [2.192, 1.084, 7.531], [0.382, 2.263, 4.475], [1.807, 4.097, 10.292], [3.858, 6.698, 8.759], [7.012, 8.533, 10.251], [9.443, 8.479, 10.066], [6.358, 2.293, 2.924], [9.966, 2.04, 1.613], [3.096, 4.933, 7.091], [8.149, 3.496, 1.885], [6.423, 6.164, 3.512], [6.843, 8.297, 0.272], [1.291, 7.651, 6.082], [10.261, 6.38, 9.474], [9.438, 0.014, 2.796], [0.942, 0.197, 2.059], [7.649, 6.266, 6.947], [7.712, 11.864, 8.361], [5.995, 10.282, 8.757], [6.889, 2.788, 8.881], [10.838, 8.881, 6.937], [9.908, 4.949, 11.308], [3.755, 5.732, 0.504], [0.215, 9.539, 11.681], [8.108, 9.374, 4.696], [6.165, 4.442, 10.43], [3.206, 12.095, 2.325], [6.342, 11.808, 0.409], [1.441, 10.307, 8.363], [8.69, 11.234, 0.88], [9.983, 10.584, 5.515], [0.187, 11.695, 0.109], [6.088, 6.245, 1.082], [2.968, 7.075, 11.108], [4.302, 3.284, 5.959], [10.818, 2.561, 8.048], [0.286, 4.125, 5.819], [6.595, 7.739, 5.456], [8.575, 5.106, 3.624], [12.424, 12.451, 4.227], [1.472, 3.426, 8.061], [12.138, 5.708, 2.346], [8.579, 2.676, 7.206], [7.815, 4.273, 5.689], [0.501, 2.386, 11.124], [0.828, 6.183, 10.703], [2.964, 12.035, 4.656], [4.884, 10.939, 5.26], [6.29, 6.493, 9.109], [5.676, 9.899, 1.523], [7.629, 4.718, 12.351], [3.941, 3.889, 11.372], [9.828, 11.2, 7.781], [5.832, 4.026, 4.437], [11.228, 11.46, 9.755], [5.386, 1.729, 7.341], [10.706, 8.299, 12.122], [3.897, 1.585, 11.938], [2.943, 8.548, 7.532], [11.599, 6.144, 0.007], [0.907, 9.521, 4.726], [2.831, 11.053, 10.105], [3.352, 9.899, 1.431], [11.925, 3.384, 2.549], [5.1, 9.193, 6.756], [9.431, 1.502, 11.674], [4.967, 1.004, 1.49], [7.428, 0.455, 4.007], [2.584, 9.336, 11.722]]}}, "run_times": ["melt and quenches on learned NEPs in LAMMPS, and an anneal on PET-MAD-S 1.6, 6 runs (100 atoms): 3,749 to 4,882 s each on 4 vCPUs (AMD EPYC).", "r²SCAN+rVV10 relaxation in VASP, 6 runs (100 atoms): 414 to 839 s each on 16 vCPUs (AMD EPYC, Intel Xeon).", "r²SCAN response to a field in VASP, with no result, 3 runs: 30 to 59 s each on 16 vCPUs (AMD EPYC, Intel Xeon).", "r²SCAN+rVV10 elastic constants in VASP, 6 runs (100 atoms): 491 to 861 s each on 16 vCPUs (AMD EPYC, Intel Xeon).", "HSE06 levels in VASP, 4 runs (100 atoms): 87 to 129 s each on 16 vCPUs (AMD EPYC, Intel Xeon).", "r²SCAN optical spectrum in VASP, 4 runs (100 atoms): 356 to 469 s each on 16 vCPUs (AMD EPYC).", "r²SCAN response to a field in VASP (100 atoms): 1,499 s on 16 vCPUs (AMD EPYC).", "r²SCAN+rVV10 force constants in VASP (100 atoms): 432 s on 16 vCPUs (AMD EPYC)."]}